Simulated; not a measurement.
{"formula": "Cs2HgPdCl6", "space_group": "I4/mmm", "property": "Seebeck coefficient against doping and temperature", "of": {"carriers": "electrons"}, "method": {"name": "Boltzmann equation at a constant relaxation time, on HSE06's bands with spin–orbit coupling, as our own script fitted them to its levels and r²SCAN's", "program": "The DFT code and BoltzTraP2 26.3.1", "known_error": "In our only tests with gaps over 1 eV in r²SCAN, on three oxides and TiCoSb, whose gaps reach 2.2 eV, it fell short of all 14 measured coefficients, typically by a third."}, "notes": ["BoltzTraP2 interpolated the bands from 158 k-points that symmetry leaves distinct, and misses further points near the edges by about 1 meV.", "Each mass is that of one parabolic band with as many electrons and the same conductivity or Seebeck coefficient.", "The values without an axis are for grains of all orientations side by side.", "While one sign of carrier conducts, the coefficient depends on how the relaxation time changes with energy, and not on its length. The second set of values has scattering in proportion to the density of states, which in doped crystals missed measurements by more, nearly always falling short, and sometimes had the wrong sign.", "The highest power factor is sought among the dopings of 10¹⁷ to 10²¹ per cm³ that give the coefficient the carriers' own sign, and leave the Fermi level within 0.5 eV of the gap.", "Doping only moves the Fermi level in the static crystal's bands, which is crude at 10²¹ per cm³. Phonon drag and polarons are left out, and whether the crystal can be so doped or so heated isn't calculated.", "The remaining notes are on the crystal's structure and ground state.", "In our tests on compounds of Rh, Ir, Pd, Pt or Au with oxygen or a halogen, the gap in r²SCAN+rVV10 was typically 30 to 50% narrower than HSE06's, which may itself be too wide."], "structure": {"cell": {"a": 7.387, "c": 10.592}, "sites": [["Cs", "4d", 0, 0.5, 0.25], ["Hg", "2a", 0, 0, 0], ["Pd", "2b", 0, 0, 0.5], ["Cl", "4e", 0, 0, 0.2225], ["Cl", "8h", 0.2775, 0.2775, 0]], "relaxed_in": "r²SCAN+rVV10", "starting_structure": "a measured one from the Crystallography Open Database"}, "values": {"net_doping_per_cm3": [1e+18, 1e+19, 1e+20, 1e+21], "seebeck_coefficient_microvolt_per_K": {"300 K": [-559, -362, -175, -52], "600 K": [-651, -453, -260, -99], "900 K": [-704, -505, -309, -129]}, "seebeck_coefficient_with_scattering_by_density_of_states_microvolt_per_K": {"300 K": [-507, -311, -130, 1], "600 K": [-594, -396, -203, -55], "900 K": [-656, -458, -264, -110]}, "seebeck_coefficient_by_axis_microvolt_per_K": {"a": {"300 K": [-580, -383, -197, -80], "600 K": [-690, -493, -299, -136], "900 K": [-745, -546, -350, -163]}, "c": {"300 K": [-547, -350, -161, -11], "600 K": [-617, -419, -222, -29], "900 K": [-650, -451, -253, -48]}}, "conductivity_over_relaxation_time_1e18_per_ohm_m_s": {"300 K": [0.03, 0.3, 2.9, 21], "600 K": [0.025, 0.25, 2.4, 18], "900 K": [0.021, 0.2, 2.0, 16]}, "conductivity_over_relaxation_time_by_axis_1e18_per_ohm_m_s": {"a": {"300 K": [0.017, 0.17, 1.7, 18], "600 K": [0.017, 0.17, 1.8, 18], "900 K": [0.017, 0.17, 1.7, 17]}, "c": {"300 K": [0.057, 0.57, 5.3, 25], "600 K": [0.04, 0.4, 3.7, 19], "900 K": [0.027, 0.27, 2.5, 14]}}, "fermi_level_above_the_conduction_band_bottom_eV": {"300 K": [-0.11, -0.04, 0.03, 0.18], "600 K": [-0.27, -0.15, -0.02, 0.15], "900 K": [-0.46, -0.28, -0.1, 0.13]}, "conductivity_mass_in_electron_masses": {"300 K": [0.93, 0.94, 0.97, 1.4], "600 K": [1.1, 1.1, 1.2, 1.5], "900 K": [1.4, 1.4, 1.4, 1.7]}, "seebeck_mass_in_electron_masses": {"300 K": [1.7, 1.7, 1.7, 1.7], "600 K": [1.7, 1.7, 1.7, 1.8], "900 K": [1.7, 1.7, 1.7, 1.7]}, "highest_power_factor_over_relaxation_time_1e10_W_per_m_K2_s": {"300 K": 9.1, "600 K": 21, "900 K": 29}, "doping_at_that_power_factor_per_cm3": {"300 K": 1e+20, "600 K": 4e+20, "900 K": 6e+20}, "seebeck_coefficient_at_that_power_factor_microvolt_per_K": {"300 K": -148, "600 K": -157, "900 K": -171}, "gap_of_these_bands_eV": 2.15}, "ground_state": {"method": "r²SCAN+rVV10", "program": "dft", "energy_above_hull_meV_per_atom": 0, "magnetic_order": "none"}, "notes_on_the_results": {"notes": ["The bands are r²SCAN's, corrected by a fit to HSE06's own levels at 37 k-points. Near the edges the fit misses a point that is left out of it by about 2 meV, on average.", "The bands have a gap of 2.15 eV, against a gap of 1.11 eV in r²SCAN with spin–orbit coupling.", "Within 0.3 eV of their bottom, the conduction bands have minima at the zone-boundary point k = (0.5, 0.5, 0.5) (2 valleys). Here k is in the reciprocal axes of the conventional cell. Valleys with a barrier of under 15 meV between them count as one."]}, "run_times": {"this_property": ["r²SCAN single point, 2 runs (10 atoms): 6 s (3×3×3 k-mesh) and 13 s (5×5×5 k-mesh) on 4 vCPUs (AMD EPYC).", "r²SCAN single point with band energies, 3 runs (10 atoms, 3×3×3 k-mesh): from 8 s (bands at 12 k-points) to 15 s (bands at 37 k-points) on 4 vCPUs (AMD EPYC), summing to 34 s.", "r²SCAN+SOC single point with band energies, 4 runs (10 atoms, 3×3×3 k-mesh): from 10 s (bands at 19 k-points) to 33 s (bands at 107 k-points) on 16 vCPUs (AMD EPYC), summing to 74 s.", "r²SCAN+SOC single point with band energies, 2 runs (10 atoms, 3×3×3 k-mesh): 11 s (bands at 5 k-points) and 12 s (bands at 6 k-points) on 4 vCPUs (AMD EPYC).", "Gaussian-process model of a hybrid's correction to the bands, 3 runs: 1 to 2 s each on 4 vCPUs (AMD EPYC), summing to 4 s.", "HSE06+SOC single point with band energies, 2 runs (10 atoms, 16 k-points, light settings): 67 s (bands at 14 k-points) and 91 s (bands at 18 k-points) on 16 vCPUs (AMD EPYC).", "BoltzTraP2, band interpolation and Boltzmann transport (10 atoms, 6 bands, 158 irreducible k-points): 4 s on 4 vCPUs (AMD EPYC).", "BoltzTraP2, band interpolation and search for valleys (10 atoms, 6 bands, 158 irreducible k-points): 2 s on 4 vCPUs (AMD EPYC).", "Together these used 68 vCPU-minutes."]}}